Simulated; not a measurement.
{"material": "amorphous Ag₁₀Se₉₀", "nominal_atomic_percent": {"Ag": 10.0, "Se": 90.0}, "how_its_cells_were_made": "The learned potential PET-MAD-S 1.6 cooled 6 melts of about 100 atoms (starting temperature 700 to 800 K) at 5.1 to 6 K/ps, under 1 GPa and with its pressure corrected to DFT's, to 45% of their starting temperature, and then to 300 K in a few ps. VASP, in r²SCAN+rVV10 without spin, then relaxed each glass's atoms and volume at 0 K. The melts were cooled under a load, which was chosen to bring six trial glasses near their measured densities. So fast a quench leaves more disorder than a real glass has, and the composition may really crystallise or unmix.", "cell": "Number 5 of 6. One cell's values scatter about the glass's.", "atoms_in_the_cell": {"Ag": 10, "Se": 90}, "structure": {"method": "A learned potential's quench, last relaxed in r²SCAN+rVV10 by our DFT code.", "cubic_cell_side_angstrom": 14.154, "positions_angstrom": {"Ag": [[10.95, 6.04, 4.37], [0.8, 10.24, 11.55], [9.96, 11.7, 1.16], [3.71, 5.86, 6.58], [7.22, 12.38, 12.45], [11.46, 8.17, 8.11], [1.51, 9.46, 6.98], [7.78, 9.32, 11.25], [12.31, 10.27, 10.12], [8.76, 7.46, 5.53]], "Se": [[9.96, 6.15, 7.38], [9.38, 9.95, 7.42], [6.18, 8.7, 9.03], [4.21, 0.19, 4.91], [0.31, 6.96, 9.78], [1.23, 3.49, 1.17], [9.66, 3.37, 11.14], [10.36, 0.2, 1.79], [1.64, 2.16, 6.74], [6.53, 7.37, 0.53], [3.44, 12.06, 2.5], [2.92, 11.52, 0.28], [5.41, 10.64, 11.82], [11.89, 4.12, 11.12], [5.32, 3.87, 9.29], [7.22, 1.47, 6.96], [9.03, 11.15, 3.69], [2.2, 1.85, 9.02], [6.4, 5.57, 6.28], [9.11, 2.74, 6.83], [10.87, 6.84, 0.69], [0.61, 9.48, 1.36], [0.9, 4.5, 4.28], [12.57, 5.29, 0.89], [0.28, 5.26, 6.43], [1.26, 1.39, 2.24], [6.82, 13.57, 2.5], [0.2, 14.07, 0.75], [12.4, 7.73, 10.55], [9.84, 10.95, 10.85], [0.07, 8.41, 13.42], [13.72, 8.01, 2.87], [13.07, 11.86, 8.17], [7.15, 9.18, 6.92], [11.15, 10.73, 4.81], [7.35, 11.07, 0.52], [12.39, 3.01, 7.64], [3.18, 5.05, 4.08], [3.76, 8.51, 6.36], [5.32, 6.81, 12.74], [8.14, 8.94, 13.98], [12.29, 13.46, 11.23], [10.76, 1.57, 8.18], [11.41, 10.39, 13.61], [7.7, 13.45, 5.99], [3.42, 8.17, 12.67], [9.55, 13.5, 12.55], [7.17, 4.28, 4.53], [9.13, 11.89, 8.77], [13.14, 9.87, 6.82], [1.64, 6.67, 13.3], [0.16, 12.61, 4.33], [1.76, 12.46, 10.51], [4.4, 8.55, 4.1], [11.37, 8.25, 2.65], [8.58, 0.82, 3.19], [12.85, 6.92, 5.93], [1.68, 3.9, 9.91], [8.04, 6.02, 8.84], [5.46, 3.3, 11.52], [1.87, 11.01, 3.93], [4.95, 2.28, 2.17], [12.71, 1.86, 5.12], [4.67, 10.54, 9.6], [5.17, 0.09, 9.88], [7.35, 0.05, 10.72], [2.89, 3.53, 13.69], [12.55, 11.69, 3.09], [11.54, 0.04, 5.51], [8.63, 5.05, 12.39], [4.89, 4.07, 0.75], [13.12, 11.79, 12.92], [13.91, 0.97, 11.26], [1.74, 8.73, 9.54], [6.27, 12.44, 7.51], [2.09, 13.55, 13.58], [3.5, 5.37, 9.19], [5.78, 0.54, 0.74], [11.08, 3.4, 3.94], [2.95, 7.16, 2.91], [13.11, 2.78, 12.58], [8.53, 5.64, 3.26], [9.71, 1.23, 13.88], [8.96, 6.87, 10.88], [1.28, 12.22, 8.26], [4.15, 1.29, 11.64], [4.17, 12.49, 6.29], [8.27, 8.94, 3.48], [3.85, 2.28, 5.99], [11.62, 3.27, 1.64]]}}, "density": {"method": "The volume that VASP's r²SCAN+rVV10 gave after the learned potential's quench.", "known_error": "It was about 4% under the measured density in 32 chalcogenide glasses and films.", "g_per_cm3": 4.79}, "thermal_conductivity": {"method": "Calculated by the harmonic theory of Allen and Feldman, in r²SCAN+rVV10 without spin, by our plane-wave PAW DFT code. That relaxed the cell's atoms again at its volume, to 0.003 eV/Å, and found its force constants by perturbation theory, at 420 eV and Γ. They were interpolated to 4×4×4 wavevectors. The long-ranged forces of the Born charges are left out in this cell, where the filled and empty levels at that k-point, which may be a defect's, lie within 0.5 eV, and the levels there are smeared by 0.05 eV. A mode's diffusivity sums its couplings to the others by the heat flux, and we gave that sum's delta function a Gaussian's standard deviation of 0.33 meV, which is four spacings of the lower half of the modes. The modes have Bose–Einstein statistics, and the structure is frozen at every temperature. Anharmonicity, the long free paths of sound waves, any electrons' heat and a film's interfaces are left out.", "known_error": "It usually reads low, and it failed its check on changes. For about 35 chalcogenide glasses and films at room temperature, it gave a median of about 0.75 of the measured value, and 0.6 to 1.15 for eight in ten. Most bulk selenides read about 0.7, as did Ge₂Sb₂Te₅, the best-measured film, while one laboratory's films and two Te-rich glasses mostly read high. It followed the changes among bulk Ge–Ga–Se glasses, but among like tellurides it did worse than assuming none. Other temperatures are unchecked, and many such glasses soften or crystallise below 600 K.", "at_300_k_w_per_m_k": 0.139, "along_x_y_and_z_at_300_k_w_per_m_k": [0.133, 0.147, 0.136], "by_temperature_w_per_m_k": {"100 K": 0.129, "150 K": 0.135, "200 K": 0.137, "250 K": 0.138, "300 K": 0.139, "400 K": 0.139, "500 K": 0.139, "600 K": 0.14}}, "run_times": ["r²SCAN+rVV10 relaxation, perturbation theory and Allen–Feldman sums in our DFT code (100 atoms): 3,521 s on 16 vCPUs (AMD EPYC)."]}